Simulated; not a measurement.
{"formula": "Ba4NiOs2O12", "space_group": "R-3m", "property": "magnetic ordering temperature, exchange couplings and magnons", "method": {"name": "r²SCAN linear response, with a classical Monte Carlo", "program": "The DFT code and UppASD 6.0.2"}, "notes": ["The spins are turned slightly, with all the electrons free to relax, and the energy is mapped on E = −Σ J e·e over pairs of unit vectors, so a positive J favours parallel spins.", "The response leaves out the U with which the crystal was relaxed.", "The Curie–Weiss temperature is much rougher than an ordering temperature, and can have the wrong sign where couplings compete.", "A coupling's neighbours are the number of such pairs that an atom of its first site has, on average.", "The values leave out spin–orbit coupling.", "The remaining notes are on the crystal's structure and ground state.", "The magnetic orders were compared without spin–orbit coupling, which is strong on Os, and can change which is lowest.", "r²SCAN+U can choose the wrong magnetic order, or give one to a crystal that really has none."], "caution": "Some of these results are doubtful; see the notes after them.", "values": {"curie_temperature_K": 175, "mean_field_temperature_K": 324, "curie_weiss_temperature_K": 154, "model_keeps_the_order": true, "magnon_bandwidth_meV": 320, "spin_wave_stiffness_meV_Å2": 253, "exchange_stiffness_pJ_per_m": 1.6, "mean_spins_with_what_they_induce_μB": {"Ni": 2.01, "Os": 0.99}, "chief_couplings": [{"pair": "Ni–Os", "distance_Å": 4.05, "neighbours": 6, "J_meV": 3.5}, {"pair": "Ni–Os", "distance_Å": 7.6, "neighbours": 6, "J_meV": 0.28}, {"pair": "Os–Os", "distance_Å": 4.49, "neighbours": 1, "J_meV": 47.0}, {"pair": "Os–Os", "distance_Å": 5.69, "neighbours": 6, "J_meV": 5.9}, {"pair": "Os–Os", "distance_Å": 5.75, "neighbours": 3, "J_meV": 2.0}, {"pair": "Os–Os", "distance_Å": 7.25, "neighbours": 6, "J_meV": -0.45}]}, "structure": {"cell": {"a": 5.694, "c": 27.623}, "sites": [["Ba", "6c", 0, 0, 0.1304], ["Ba", "6c", 0, 0, 0.2916], ["Ni", "3a", 0, 0, 0], ["Os", "6c", 0, 0, 0.4187], ["O", "18h", 0.1565, 0.8435, 0.4547], ["O", "18h", 0.1591, 0.8409, 0.623]], "relaxed_in": "r²SCAN+U (U = 2.4 eV on Ni)", "starting_structure": "a guess, made by putting other elements into another crystal's structure, and relaxing or resizing it with learned potentials"}, "ground_state": {"method": "r²SCAN+U", "program": "dft", "energy_above_hull_meV_per_atom": 0, "magnetic_order": "ferromagnetic"}, "notes_on_the_results": {"notes": ["An oxide or a halide without a gap is often a false metal, whose couplings can be far from the real crystal's.", "In this calculation it is a metal.", "All of one atom's couplings add up to: Ni +19.9, Os +91.5 meV. The model fades them out between 12 and 24 Å, and each sum is of the faded ones, though the chief couplings are given whole.", "In the model this order is stable against every small turn, so no spiral, canting or other order lies lower.", "Pairs with the small moments of Os carry 100% of the couplings. Such moments change their size as they turn, which the model leaves out, so the temperatures are rough.", "The magnons are from linear spin-wave theory without anisotropy. Their stiffness is the geometric mean of three principal values that run from 240 to 290 meV Å². The higher magnons would be broadened by the electrons' spin flips.", "The response is on a k-mesh of 392 points, with a smearing of 0.1 eV.", "A metal's distant couplings converge slowly. In our test on 142 metals of up to 16 atoms, by the force theorem, a k-mesh 1.5 times as fine, with the couplings faded out by 36 Å, changed the mean-field temperature by a median 1%. It changed those stiffnesses and magnon speeds that we would give as values by a median 3%, and one in ten by over 14%, and it reversed the order's stability against small turns in 9 of the metals.", "The remaining notes are on the crystal's structure and ground state.", "The Os ions lie on a symmetry axis and, by a rough count from the net moment, may have their d level partly filled. Uniform strains that split it led to no clearly lower state, but no run started from a Jahn–Teller distortion that alternates from ion to ion. So r²SCAN+U could have missed a gap that needs such a distortion, or an order of the orbitals or charges.", "The crystal comes out as a metal with its U, which suits insulators: a U favours moments, and an order of charges or orbitals that would open a gap can be missed."]}, "run_times": {"this_property": ["r²SCAN single point (19 atoms, 64 k-points, spin-polarised, light settings): 38 s on 4 vCPUs (Intel Xeon).", "r²SCAN single point with exchange couplings (19 atoms, 392 k-points, spin-polarised): 13 min on 8 vCPUs (Intel Xeon).", "UppASD, classical Heisenberg Monte Carlo temperature scan with the model's ground state and spin waves (3 spins and 1,020 couplings per cell, supercells of some thousands of spins): 2.8 min on 2 vCPUs (Intel Xeon).", "Together these used 1.9 vCPU-hours."]}}